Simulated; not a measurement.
{"formula": "Ca3N2", "space_group": "R-3c", "property": "Seebeck coefficient against doping and temperature", "of": {"carriers": "electrons"}, "method": {"name": "Boltzmann equation at a constant relaxation time, on HSE06's bands with spin–orbit coupling, as our own script fitted them to its levels and r²SCAN's", "program": "The DFT code and BoltzTraP2 26.3.1", "known_error": "In our only tests with gaps over 1 eV in r²SCAN, on three oxides and TiCoSb, whose gaps reach 2.2 eV, it fell short of all 14 measured coefficients, typically by a third."}, "notes": ["BoltzTraP2 interpolated the bands from 139 k-points that symmetry leaves distinct, and misses further points near the edges by about 2 meV.", "Each mass is that of one parabolic band with as many electrons and the same conductivity or Seebeck coefficient.", "The values without an axis are for grains of all orientations side by side.", "While one sign of carrier conducts, the coefficient depends on how the relaxation time changes with energy, and not on its length. The second set of values has scattering in proportion to the density of states, which in doped crystals missed measurements by more, nearly always falling short, and sometimes had the wrong sign.", "The highest power factor is sought among the dopings of 10¹⁷ to 10²¹ per cm³ that give the coefficient the carriers' own sign, and leave the Fermi level within 0.5 eV of the gap.", "Doping only moves the Fermi level in the static crystal's bands, which is crude at 10²¹ per cm³. Phonon drag and polarons are left out, and whether the crystal can be so doped or so heated isn't calculated.", "The remaining notes are on the crystal's structure and ground state.", "A real form can lie above another if it is made at high pressure or temperature. DFT can also misrank two forms, as r²SCAN puts rutile above anatase, and hcp Co above bcc.", "The gap in r²SCAN is typically 20 to 30% too narrow, by our tests."], "caution": "Some of these results are doubtful; see the notes after them.", "structure": {"cell": {"a": 6.162, "c": 16.507}, "sites": [["Ca", "18e", 0.2991, 0, 0.25], ["N", "12c", 0, 0, 0.1461]], "relaxed_in": "r²SCAN", "starting_structure": "a calculated one from the Materials Project"}, "values": {"net_doping_per_cm3": [1e+18, 1e+19, 1e+20, 1e+21], "seebeck_coefficient_microvolt_per_K": {"300 K": [-335, -153, -43, null], "600 K": [-426, -234, -83, null], "900 K": [-481, -286, -118, null]}, "seebeck_coefficient_with_scattering_by_density_of_states_microvolt_per_K": {"300 K": [-284, -112, -22, null], "600 K": [-373, -184, -46, null], "900 K": [-425, -232, -71, null]}, "seebeck_coefficient_by_axis_microvolt_per_K": {"a": {"300 K": [-335, -153, -43, null], "600 K": [-426, -234, -83, null], "900 K": [-481, -287, -118, null]}, "c": {"300 K": [-334, -152, -42, null], "600 K": [-425, -233, -82, null], "900 K": [-480, -285, -117, null]}}, "conductivity_over_relaxation_time_1e18_per_ohm_m_s": {"300 K": [0.096, 0.94, 8.2, null], "600 K": [0.091, 0.9, 8.0, null], "900 K": [0.086, 0.85, 7.8, null]}, "conductivity_over_relaxation_time_by_axis_1e18_per_ohm_m_s": {"a": {"300 K": [0.08, 0.78, 6.9, null], "600 K": [0.076, 0.75, 6.7, null], "900 K": [0.072, 0.71, 6.5, null]}, "c": {"300 K": [0.13, 1.3, 11, null], "600 K": [0.12, 1.2, 11, null], "900 K": [0.11, 1.1, 10, null]}}, "fermi_level_above_the_conduction_band_bottom_eV": {"300 K": [-0.03, 0.05, 0.25, null], "600 K": [-0.12, 0.01, 0.23, null], "900 K": [-0.24, -0.05, 0.22, null]}, "conductivity_mass_in_electron_masses": {"300 K": [0.29, 0.3, 0.34, null], "600 K": [0.31, 0.31, 0.35, null], "900 K": [0.33, 0.33, 0.36, null]}, "seebeck_mass_in_electron_masses": {"300 K": [0.29, 0.29, 0.31, null], "600 K": [0.3, 0.3, 0.31, null], "900 K": [0.3, 0.3, 0.32, null]}, "highest_power_factor_over_relaxation_time_1e10_W_per_m_K2_s": {"300 K": 2.2, "600 K": 6.1, "900 K": 11}, "doping_at_that_power_factor_per_cm3": {"300 K": 1e+19, "600 K": 4e+19, "900 K": 7e+19}, "seebeck_coefficient_at_that_power_factor_microvolt_per_K": {"300 K": -132, "600 K": -134, "900 K": -136}, "gap_of_these_bands_eV": 1.72}, "ground_state": {"method": "r²SCAN", "program": "dft", "energy_above_hull_meV_per_atom": 17, "magnetic_order": "none"}, "notes_on_the_results": {"notes": ["The bands are r²SCAN's, corrected by a fit to HSE06's own levels at 67 k-points. Near the edges the fit misses a point that is left out of it by about 11 meV, on average.", "The bands have a gap of 1.72 eV, against a gap of 1.22 eV in r²SCAN with spin–orbit coupling.", "Within 0.3 eV of their bottom, the conduction bands have minima at Γ (one valley). Near the valence band's top the fit misses one of HSE06's own levels by 55 meV.", "A null Seebeck coefficient at one doping is where the Fermi level would lie over 0.5 eV beyond the gap, which wasn't calculated.", "The remaining notes are on the crystal's structure and ground state.", "The crystal lies 17 meV per atom above another structure of this formula, one from the Materials Project in space group Ia-3."]}, "run_times": {"this_property": ["r²SCAN+SOC single point with band energies, 3 runs (10 atoms, 4×4×4 k-mesh): from 10 s (bands at 32 k-points) to 13 s (bands at 116 k-points) on 16 vCPUs (AMD EPYC), summing to 33 s.", "r²SCAN+SOC single point with band energies (10 atoms, 4×4×4 k-mesh, bands at 6 k-points): 10 s on 4 vCPUs (AMD EPYC).", "Gaussian-process model of a hybrid's correction to the bands, 4 runs: 1 to 2 s each on 4 vCPUs (AMD EPYC), summing to 7 s.", "HSE06+SOC single point with band energies, 3 runs (10 atoms, 3×3×3 k-mesh, light settings): from 68 s to 95 s (both of those: bands at 19 k-points) on 16 vCPUs (AMD EPYC), summing to 4.2 min.", "BoltzTraP2, band interpolation and Boltzmann transport (10 atoms, 11 bands, 139 irreducible k-points): 7 s on 4 vCPUs (AMD EPYC).", "BoltzTraP2, band interpolation and search for valleys (10 atoms, 11 bands, 139 irreducible k-points): 3 s on 4 vCPUs (AMD EPYC).", "Together these used 78 vCPU-minutes."]}}